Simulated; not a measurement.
{"formula": "BiPdO3", "space_group": "P2_1/m", "property": "effective masses", "method": {"name": "r²SCAN without spin–orbit coupling or phonons, as the bare bands' conductivity masses, averaged over each edge's carriers at 300 K", "program": "The DFT code and BoltzTraP2 26.3.1"}, "notes": ["A carrier's mass is the harmonic mean over directions.", "The distance to the next band is the least at one k-point, among the states within 0.1 eV of the edge.", "Spin–orbit coupling on its heavy atoms can change the masses markedly.", "Coordinates of k are in the reciprocal axes of the conventional cell."], "caution": "Some of these results are doubtful; see the notes after them.", "structure": {"cell": {"a": 5.793, "b": 7.367, "c": 6.284, "beta": 105.39}, "sites": [["Bi", "2e", 0.0036, 0.25, 0.5477], ["Bi", "2e", 0.539, 0.25, 0.0552], ["Pd", "2a", 0, 0, 0], ["Pd", "2d", 0.5, 0, 0.5], ["O", "2e", 0.1091, 0.25, 0.9529], ["O", "2e", 0.3515, 0.25, 0.4987], ["O", "4f", 0.1235, 0.5503, 0.7357], ["O", "4f", 0.3488, 0.5362, 0.1709]], "relaxed_in": "r²SCAN", "starting_structure": "a calculated one from the Alexandria database"}, "values": {"electron_mass_mₑ": 2.5, "electron_masses_by_direction_mₑ": {"along b": 1.1, "at 6° from c": 5.9, "at 6° from the normal to the bc plane": 12}, "electron_density_of_states_mass_mₑ": 6.0, "effective_density_of_conduction_states_at_300_K_per_cm3": 3.7e+20, "conduction_bottom_at": "near k = (0.27, 0, −0.02)", "distance_to_the_next_conduction_band_eV": 0.35, "hole_mass_mₑ": 1.7, "hole_masses_by_direction_mₑ": {"at 12° from [10−1]": 0.96, "at 7° from [101]": 2.1, "along b": 3.8}, "hole_density_of_states_mass_mₑ": 2.7, "effective_density_of_valence_states_at_300_K_per_cm3": 1.1e+20, "valence_top_at": "near k = (0.5, 0.17, −0.5)", "distance_to_the_next_valence_band_eV": 0.06}, "ground_state": {"method": "r²SCAN", "program": "dft", "energy_above_hull_meV_per_atom": 49, "magnetic_order": "none"}, "notes_on_the_results": {"notes": ["HSE06 puts the conduction bottom at zone-boundary point k = (0.5, 0, −0.5), so the electrons' masses may differ from these.", "The gap of these bands, 0.64 eV, is well under HSE06's with spin–orbit coupling, 1.36, so their edges may be other states than the real ones, or have other shapes.", "The remaining notes are on the crystal's structure and ground state.", "Only estimates put some other structures of this formula higher, so one may still be lower. They rest partly on stored DFT results in the DFT code's r²SCAN+rVV10, shifted by a fit to the scale of the DFT code's r²SCAN, and partly on a structure that a learned potential relaxed, and DFT didn't.", "In our tests on compounds of Rh, Ir, Pd, Pt or Au with oxygen or a halogen, so narrow a gap in r²SCAN was typically 45 to 65% narrower than HSE06's, which may itself be too wide."], "on_the_method": {"known_error": "These bands' gap is far from HSE06's, which our tests don't cover, and a light band's mass can then be off by a factor of two or more."}}, "run_times": {"this_property": ["r²SCAN single point with band energies, 6 runs (20 atoms, 90 k-points): from 12 s (bands at 76 k-points) to 35 s (bands at 320 k-points) on 16 vCPUs (AMD EPYC), summing to 2.4 min.", "r²SCAN single point with band energies (20 atoms, 90 k-points, bands at 2 k-points): 20 s on 4 vCPUs (AMD EPYC).", "BoltzTraP2, band interpolation and Boltzmann transport (20 atoms, 6 bands, 652 irreducible k-points): 32 s on 4 vCPUs (AMD EPYC).", "Together these used 42 vCPU-minutes."]}}